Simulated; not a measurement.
{"step": "CCHCHCHCCHCHC* → CHCHCCHCHCHC* + C*", "face": "Pt(111)", "about": "Part of a network of reactions for the thermal atomic layer deposition of Pt on itself. The slab was cut from the crystal at rev-vdW-DF2's lattice (a = 3.954 Å), and is 6.8 Å thick, with its lowest 50% of atoms held. In rev-vdW-DF2's tests of this slab with Cl, CO and an adatom, a finer k-mesh than the energies' moved an energy of adsorption by up to 0.02 eV (1.5%), a wider cell (where the site was the same) by 0.03 eV (1.7%), and more held layers by 0.04 eV (2.7%), where the percentages are of those energies' mean size.", "method": "Plane-wave PAW DFT in our DFT code. rev-vdW-DF2 made the structures and vibrations, from starts that learned potentials proposed, and r²SCAN+rVV10, optB88-vdW and RPBE are single points on those structures. optB88-vdW is close kin to rev-vdW-DF2, so their agreement shows little, and RPBE has no dispersion, so it binds large fragments too weakly. A star marks what is adsorbed. Each fragment is alone in its cell on a clean face, where a film that grows is crowded and rough. Energies are electronic, with no zero-point energy unless they say so. The slab is Pt76, with its lowest 38 atoms held, in a cell of 1.29 nm² by 25 Å, with a dipole correction. Its k-mesh is 2×2 shifted for structures and 3×3 shifted for energies, which are extrapolated from a Gaussian smearing of 0.2 eV. Each energy had a search for lower electronic states. rev-vdW-DF2's also tested for a magnet, and the other methods have spin only where it found one. Wavenumbers are with the slab held still, so by the reduced mass the stretch of a bond to one of its atoms is too low, by up to about half where that atom is much the lighter. Reactants and products are each at their lowest found, and apart, from runs that aren't among those timed here. Atoms count as bonded within 1.22 times the sum of their covalent radii plus 0.1 Å, and hollows of different stacking aren't told apart.", "search": "The learned potential PET-MAD began 18 scans and 40 guesses with the bonds half made, and refined the lowest, which it also tried at 24 other places. Another learned potential climbed from 32 copies of the lowest tops. DFT tried 4 of the lowest paths, and a lower one may exist. Moves between sites and conformers are taken to be faster than the step. One calculator jumped between all these structures, which is the likely cause of any warning on its trajectory's energy.", "known_errors": ["Against 15 barriers of small molecules on Ru, Rh, Ir and NiAl, derived from measurements (three are those of functionals that match molecular beams, one of them RPBE), the mean absolute error was 0.41 eV (46% of the mean size) in rev-vdW-DF2, 0.50 (55%) in r²SCAN+rVV10, 0.35 (39%) in optB88-vdW and 0.16 (18%) in RPBE. On average rev-vdW-DF2 put the 7 from the gas 0.56 eV (77%) too low, the 5 splittings on the surface 0.29 eV (31%) too low and the 3 recombinations 0.28 eV (22%) too high. In rev-vdW-DF2, 29 differences between them of over 0.2 eV (0.87 on average) were 58% off, and 86% had the right sign. So rev-vdW-DF2 missed our pass mark (0.2 eV and 25%, with differences under 50% off and 85% right in sign). RPBE met it. Trends between faces are barely tested. No measured case had a halogen, a precursor or a large ligand, or was on Mo or a silicide.", "A random 162 steps were searched again on PET-MAD alone, about three times as hard and from another seed. In rev-vdW-DF2 its top was over 0.1 eV lower (about 14% of a typical barrier) in 24, and that much higher in 11. Only 10 of the lower ones were converged saddles that lead to the products, and those were at most 0.5 eV lower.", "As a test of the program alone, VASP made r²SCAN+rVV10 single points on the same structures for 1099 steps of smaller fragments without spin. Its barriers differed from our DFT code's by a mean 0.004 eV (0.6% of their mean size), and by at most 0.03."], "outcome": "The top is a saddle that was converged on DFT's forces, with a negative curvature along its mode. DFT relaxations from its two sides gave the structures before and after it. Those could stop at 0.05 eV/Å, so either may be a shelf and no true minimum.", "top_above_the_reactants_eV": {"rev-vdW-DF2": 1.38, "r²SCAN+rVV10": 1.36, "optB88-vdW": 1.45, "RPBE": 1.47, "range": "0.11 eV, 8% of their mean size (0.09 eV without RPBE)"}, "reaction_energy_eV": {"rev-vdW-DF2": -0.12, "r²SCAN+rVV10": -0.45, "optB88-vdW": 0.02, "RPBE": 0.12, "range": "0.57 eV, 321% of their mean size (0.47 eV without RPBE)", "signs": "differ, but only by RPBE's"}, "rates": {"about": "By transition-state theory, at kT/h over the highest in free energy of the top and the two sides, with no tunnelling, diffusion or count of equivalent paths. Where two fragments meet, a constant is per site, and is to be multiplied by both coverages. The adsorbate's atoms vibrate harmonically on a rigid slab, with imaginary modes and those under 50 cm⁻¹ raised to that, which understates the entropy of what is loosely bound.", "°C": [200, 300, 400], "forward": {"rev-vdW-DF2_zero_point_change_to_the_top_eV": -0.05, "rev-vdW-DF2_prefactor_over_the_top_at_300_°C_per_s": "3.2e+12", "log10_rate_constant_per_s": {"rev-vdW-DF2": [-1.6, 0.9, 2.6], "r²SCAN+rVV10": [-1.4, 1.0, 2.8], "optB88-vdW": [-2.3, 0.3, 2.1], "RPBE": [-2.6, 0.1, 2.0], "range": [1.2, 0.9, 0.8], "range_without_RPBE": [0.9, 0.7, 0.7]}}, "backward": {"rev-vdW-DF2_zero_point_change_to_the_top_eV": -0.03, "rev-vdW-DF2_prefactor_over_the_top_at_300_°C_per_s": "1.0e+13", "log10_rate_constant_per_s": {"rev-vdW-DF2": [-2.7, 0.1, 2.1], "r²SCAN+rVV10": [-5.9, -2.6, -0.2], "optB88-vdW": [-1.9, 0.8, 2.6], "RPBE": [-1.1, 1.4, 3.2], "range": [4.8, 4.0, 3.4], "range_without_RPBE": [4.0, 3.4, 2.8]}}}, "in_rev-vdW-DF2": {"apart": {"CCHCHCHCCHCHC*": "C to 3 Pt (×2); C to 2 Pt; C to 1 Pt (×2)", "C*": "C to 3 Pt", "CHCHCCHCHCHC*": "C to 3 Pt; C to 1 Pt (×4); C to 2 Pt (×2)"}, "along_the_path": {"before": {"eV_against_the_top_on_the_structures_mesh": -1.11, "parting_C1–C2_Å": 1.45, "bonded": "C to 3 Pt (×2); C to 1 Pt (×4); C to 2 Pt"}, "top": {"eV_against_the_top_on_the_structures_mesh": 0.0, "parting_C1–C2_Å": 2.16, "bonded": "C to 3 Pt (×2); C to 1 Pt (×4); C to 2 Pt"}, "after": {"eV_against_the_top_on_the_structures_mesh": -0.2, "parting_C1–C2_Å": 2.87, "bonded": "C to 3 Pt (×2); C to 1 Pt (×4); C to 2 Pt"}}, "at_the_top": {"bonds_to_the_slab_Å": {"C1–Pt(s)": [1.91, 1.93, 2.04], "C2–Pt(s)": [2.04], "C6–Pt(s)": [2.08, 2.11], "C7–Pt(s)": [2.2], "C9–Pt(s)": [2.3], "C11–Pt(s)": [2.17], "C13–Pt(s)": [1.98, 1.99, 2.12]}, "own_bonds_Å": {"C2–C4": 1.37, "C4–C6": 1.44, "C6–C7": 1.47, "C7–C9": 1.43, "C9–C11": 1.47, "C11–C13": 1.43}, "bader_charge_e": -0.44, "bader_charges_e": {"C1": -0.25, "C2": -0.09, "C4": 0.01, "C6": -0.12, "C7": -0.04, "C9": -0.03, "C11": -0.03, "C13": -0.24}, "work_function_eV": {"clean": 5.95, "with_it": 4.85}, "d_band_centre_of_the_bonded_atoms_when_clean_eV": -2.18, "largest_move_of_a_slab_atom_Å": 0.26, "wavenumbers_cm-1": "215i 190 223 268 287 339 384 395 430 443 458 464 484 542 581 593 649 724 795 805 829 862 904 933 996 1092 1133 1158 1167 1247 1324 1351 1392 1418 3004 3026 3047 3074 3106", "structure_Å": "C1 0.00 0.00 1.07; C2 -1.87 -0.17 2.13; H3 -1.70 0.68 2.79; C4 -2.41 -1.35 2.57; H5 -2.64 -1.48 3.64; C6 -2.72 -2.43 1.67; C7 -3.33 -3.69 2.13; H8 -4.27 -3.62 2.69; C9 -2.61 -4.92 2.24; H10 -3.08 -5.72 2.82; C11 -1.17 -5.09 2.00; H12 -0.62 -5.75 2.68; C13 -0.47 -4.22 1.11; Pt(s) 0.55 1.59 0.12; Pt(s) -1.80 0.05 0.11; Pt(s) 0.99 -1.29 0.08; Pt(s) -3.96 -1.76 0.09; Pt(s) -1.40 -2.78 0.09; Pt(s) -3.66 -4.71 0.21; Pt(s) -1.11 -5.89 -0.02; Pt(s) 1.28 -4.05 0.20"}}, "run_times": ["a search for a fragment's poses with the learned potential PET-MAD (89 atoms): 1,067 s on 16 vCPUs (AMD EPYC).", "a search for a step's saddles with the learned potential PET-MAD (89 atoms): 601 s on 16 vCPUs (AMD EPYC).", "rev-vdW-DF2 search for a saddle and its ends in our DFT code, with the learned potential PET-MAD choosing the steps, 2 runs (89 atoms): 541 to 806 s each on 16 vCPUs (AMD EPYC, Intel Xeon).", "rev-vdW-DF2 relaxation of a slab in our DFT code (76 atoms): 85 s on 16 vCPUs (Intel Xeon).", "rev-vdW-DF2 single point on a slab in our DFT code, with a search for lower electronic states, 3 runs (76 to 89 atoms): 26 to 752 s each on 16 vCPUs (AMD EPYC).", "r²SCAN+rVV10 single point on a slab in our DFT code, with a search for lower electronic states, 2 runs (76 to 89 atoms): 201 to 309 s each on 16 vCPUs (AMD EPYC).", "optB88-vdW single point on a slab in our DFT code, with a search for lower electronic states, 2 runs (76 to 89 atoms): 106 to 204 s each on 16 vCPUs (AMD EPYC, Intel Xeon).", "RPBE single point on a slab in our DFT code, with a search for lower electronic states, 2 runs (76 to 89 atoms): 88 to 90 s each on 16 vCPUs (AMD EPYC, Intel Xeon).", "searches for saddles and their ends with a learned potential, and not DFT (89 atoms): 23 s on one shared H100.", "rev-vdW-DF2 force constants of an adsorbate by finite differences in our DFT code, 3 runs (89 atoms): 596 to 1,689 s each on 16 vCPUs (AMD EPYC, Intel Xeon)."]}